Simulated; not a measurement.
{"formula": "Ca6PtAu5", "space_group": "Cmmm", "property": "Bader charges", "method": {"name": "r²SCAN, with Bader's analysis of the density", "program": "our DFT code", "known_error": "In our tests on over 100 crystals, our DFT code's and VASP's mean charges of an element differed by 0.01 e in the median, and by about 0.3 e at most, in perchlorates, where our DFT code's match a calculation with all the electrons."}, "notes": ["A Bader charge is not an oxidation state: in a salt it's usually smaller, and in an alloy it also counts how the atoms share the space.", "Our own script averages the atoms' charges, and gives any maximum of the density on a bond between two like atoms of a non-metal or metalloid to those atoms.", "Electrons between the atoms, as in an electride, count as an atom's unless the density has a maximum there.", "The values leave out spin–orbit coupling."], "structure": {"cell": {"a": 5.056, "b": 15.163, "c": 7.182}, "sites": [["Ca", "4k", 0, 0, 0.243], ["Ca", "8n", 0, 0.3366, 0.2467], ["Pt", "2b", 0.5, 0, 0], ["Au", "2c", 0.5, 0, 0.5], ["Au", "4i", 0, 0.1688, 0], ["Au", "4j", 0, 0.1678, 0.5]], "relaxed_in": "r²SCAN", "starting_structure": "a calculated one from the Alexandria database"}, "values": {"mean_charges_e": {"Ca": 1.38, "Pt": -1.66, "Au": -1.33}, "mean_basin_volumes_Å3": {"Ca": 13.5, "Pt": 33.0, "Au": 32.3}}, "ground_state": {"method": "r²SCAN", "program": "our DFT code", "energy_above_hull_meV_per_atom": 40, "magnetic_order": "none"}, "run_times": {"this_property": ["Our DFT code, r²SCAN single point with Bader charges (12 atoms, 320 k-points): 14 s on 16 vCPUs (AMD EPYC)."]}}